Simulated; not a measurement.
{"material": "Fm-3m Ni(111) on Fm-3m TiN(100)", "family": "joints between two conductors", "design": {"substrate": "TiN", "film": "Ni", "fit": 1}, "method": "One abrupt interface between two stoichiometric slabs in vacuum, at 0 K, with the film strained to the substrate. Indices are on the axes of each space group's standard setting. Each crystal was relaxed beforehand in r²SCAN+rVV10 in VASP. The learned potential PET-MAD ranked its faces and endings, and with D3 chose the arrangement, and but for magnetic metals and some other magnets set the film's thinning and inner displacements and each slab's far face, which DFT holds as they are. r²SCAN+rVV10 in our DFT code (PAW, 480 eV, dipole correction) relaxed up to 6 Å on each side of the interface, and the same atoms of each slab alone, for up to three pairs of endings. The values are those of the pair with the highest work of separation less the cost of its two cuts, which is the potential's less what the bare slabs gain in DFT.", "check_against_measurements": {"summary": "The works were compared with published values for 30 pairs. The 6 pairs of solid elements, whose values rest on estimated surface energies, were 0.27 J/m² off (root mean square), but the 24 of a metal on a carbide, nitride or boride, mostly measured as liquid drops and then raised by 28% (the median by which the solid metals' calculated surface energies exceed their liquids' measured surface tensions), were 1.3 J/m² too high on average, and their differences hardly beat predicting none (1.15 against 1.26 J/m²). The work functions of 41 faces, nearly all of elements, were 0.31 eV off, and 0.11 eV too low on average. Works between other compounds, and the distance, are unchecked. About a fifth of the library was added after this comparison: most of its magnets, ordered alloys and semimetals, every crystal of over 24 atoms, and those with Pr, Nd or a noble gas.", "properties": {"work of separation": {"bar": "missed, with an error in a change of 1.18 J/m², against a bar of 0.45 and 1.44 for predicting no change", "least_change_taken_as_resolved": "1.45 J/m²"}, "contact potential": {"bar": "missed, with an error in a change of 0.41 eV, against a bar of 0.30 and 0.82 for predicting no change", "least_change_taken_as_resolved": "0.45 eV"}}}, "warnings": ["Nothing tests how far the two crystals would react in time, or whether this interface could be grown. Other faces, endings or oxygen contents can give very different values."], "substrate": {"formula": "TiN", "space_group": "Fm-3m", "lattice_lengths_A": [4.233, 4.233, 4.233], "face": "(100)", "cells_in_the_ending": 1, "outer_planes_before_relaxing": "TiN, TiN at 2.1 Å", "on_the_relaxed_bare_face": "each element's outermost atom lies at a depth of 0.0 Å for N and 0.2 Å for Ti", "bare_work_function_eV": 2.84}, "film": {"formula": "Ni", "space_group": "Fm-3m", "lattice_lengths_A": [3.469, 3.469, 3.469], "face": "(111)", "cells_in_the_ending": 1, "outer_planes_before_relaxing": "Ni, Ni at 2.0 Å", "note": "The lattice lengths are the unstrained crystal's, and the bare levels the strained film's.", "bare_work_function_eV": 4.9}, "fit": "5 cells of Ni(111) on 3 of TiN(100), with [1-21] along [001], in 26.9 Å² and 66 atoms; the film is strained by +3.5% and −0.4% in the plane and −1.7% along its normal", "values": {"work_of_separation_J_per_m2": 2.56, "shortest_distance_across_A": 2.0, "contact_potential_eV": 2.05}, "standard_errors": {}, "definitions": {"work_of_separation_J_per_m2": "The energy to part the interface into two relaxed slabs, with the film still strained.", "shortest_distance_across_A": "The shortest distance between an atom of the substrate and one of the film.", "contact_potential_eV": "The film's work function less the substrate's, on the bare faces that join."}, "search": ["the learned potential PET-MAD, with D3's dispersion, relaxed 32 placings, and has a work of separation of 2.62 J/m² for this one", "TiN ends, before relaxing and in one cell of its face, in TiN, TiN at 2.1 Å", "in the search, ferromagnetic Ni kept its bulk's structure throughout"], "other_endings": [], "bonding": "shortest distance across 2.00 Å (Ni–N, the film's atom first); contacts within 1.17 times their covalent radii and 0.7 Å of both atoms' shortest: Ni–N 7.4 per nm² at 2.00–2.01 Å, Ni–Ti 18.6 per nm² at 2.31–2.68 Å", "structure": {"cell_A": [[2.993, 2.993, 0.0], [-5.986, 2.993, 0.0], [0.0, 0.0, 35.84]], "symbols": "Ti N Ti N Ti N Ti N Ti N Ti N Ti N Ti N Ti N Ti N Ti N Ti N Ti N Ti N Ti N Ti N Ti N Ti N Ni Ni Ni Ni Ni Ni Ni Ni Ni Ni Ni Ni Ni Ni Ni Ni Ni Ni Ni Ni Ni Ni Ni Ni Ni Ni Ni Ni Ni Ni", "substrate_atoms": 36, "positions_from_the_learned_potential_A": [[-1.5, 4.49, 6.79], [-2.99, 2.99, 6.61], [-3.0, 2.99, 8.79], [-1.5, 4.49, 8.77], [-1.5, 4.49, 10.87], [-2.99, 2.99, 10.9], [-2.99, 3.0, 13.01], [-1.49, 4.49, 12.99], [-1.5, 4.49, 15.09], [-2.99, 2.99, 15.13], [-3.02, 2.99, 17.23], [-1.5, 4.51, 17.23], [-4.49, 4.49, 6.79], [-5.98, 2.99, 6.61], [2.99, 2.99, 8.79], [-4.49, 4.49, 8.77], [1.49, 1.5, 10.87], [-2.99, 5.98, 10.9], [-0.0, 0.0, 13.01], [-4.49, 4.49, 12.99], [-4.48, 4.49, 15.1], [-2.99, 5.98, 15.13], [-2.99, 5.96, 17.24], [-4.46, 4.48, 17.23], [-1.5, 1.49, 6.79], [0.0, 2.99, 6.61], [-0.0, 2.99, 8.79], [-1.5, 1.49, 8.77], [-1.5, 1.5, 10.87], [-0.0, 2.99, 10.9], [0.0, 2.99, 13.0], [-1.5, 1.5, 12.99], [-1.5, 1.49, 15.11], [-0.0, 2.99, 15.12], [-0.04, 2.95, 17.24], [-1.5, 1.49, 17.17], [1.72, 2.88, 29.23], [-2.87, 5.48, 27.26], [-3.86, 4.48, 25.3], [1.72, 2.88, 23.33], [-2.87, 5.48, 21.36], [-3.86, 4.48, 19.39], [-3.07, 1.69, 29.23], [-1.67, 1.29, 27.26], [0.33, 3.28, 25.3], [-3.07, 1.69, 23.33], [-1.67, 1.29, 21.36], [0.33, 3.28, 19.39], [-0.67, 2.28, 29.23], [0.73, 1.88, 27.26], [-0.27, 0.89, 25.3], [-0.67, 2.28, 23.33], [0.73, 1.88, 21.36], [-0.27, 0.89, 19.39], [-4.86, 3.48, 29.23], [-3.46, 3.08, 27.26], [-1.47, 5.08, 25.3], [-4.86, 3.48, 23.33], [-3.46, 3.08, 21.36], [-1.47, 5.08, 19.39], [-2.47, 4.08, 29.23], [-1.07, 3.68, 27.26], [-2.07, 2.68, 25.3], [-2.47, 4.08, 23.33], [-1.07, 3.68, 21.36], [-2.07, 2.68, 19.39]], "relaxed_positions_A": [[-1.5, 4.49, 6.79], [-2.99, 2.99, 6.61], [-3.0, 2.99, 8.79], [-1.5, 4.49, 8.77], [-1.5, 4.49, 10.87], [-2.99, 2.99, 10.9], [-2.98, 3.0, 13.01], [-1.48, 4.5, 12.98], [-1.46, 4.51, 15.09], [-2.96, 3.03, 15.14], [-2.95, 3.03, 17.21], [-1.46, 4.55, 17.2], [-4.49, 4.49, 6.79], [-5.98, 2.99, 6.61], [2.99, 2.99, 8.79], [-4.49, 4.49, 8.77], [1.49, 1.5, 10.87], [-2.99, 5.98, 10.9], [0.01, 0.02, 13.01], [-4.48, 4.5, 12.98], [-4.47, 4.53, 15.09], [-2.96, 6.02, 15.14], [-2.96, 6.03, 17.21], [-4.43, 4.53, 17.21], [-1.5, 1.49, 6.79], [0.0, 2.99, 6.61], [-0.0, 2.99, 8.79], [-1.5, 1.49, 8.77], [-1.5, 1.5, 10.87], [-0.0, 2.99, 10.9], [0.01, 3.01, 13.0], [-1.48, 1.51, 12.98], [-1.47, 1.53, 15.09], [0.03, 3.02, 15.15], [0.03, 3.02, 17.33], [-1.46, 1.54, 17.18], [1.74, 2.89, 29.31], [-2.85, 5.49, 27.34], [-3.85, 4.49, 25.37], [1.73, 2.85, 23.4], [-2.91, 5.4, 21.33], [-4.06, 4.4, 19.18], [-3.05, 1.7, 29.31], [-1.66, 1.3, 27.34], [0.34, 3.29, 25.37], [-3.1, 1.68, 23.39], [-1.71, 1.24, 21.51], [0.23, 3.18, 19.63], [-0.66, 2.29, 29.31], [0.74, 1.89, 27.34], [-0.26, 0.9, 25.37], [-0.68, 2.28, 23.41], [0.7, 1.8, 21.44], [-0.42, 0.81, 19.52], [-4.85, 3.49, 29.31], [-3.45, 3.09, 27.34], [-1.46, 5.09, 25.37], [-4.87, 3.44, 23.37], [-3.53, 3.03, 21.32], [-1.55, 4.88, 19.18], [-2.45, 4.09, 29.31], [-1.06, 3.69, 27.34], [-2.06, 2.69, 25.37], [-2.5, 4.07, 23.37], [-1.15, 3.65, 21.43], [-2.13, 2.52, 19.5]], "largest_force_eV_per_A": 0.037}, "run_times": ["structure search with the learned potential PET-MAD and D3 (66 atoms): 68 s on 16 vCPUs (AMD EPYC).", "r²SCAN+rVV10 relaxation of a slab in our DFT code, 3 runs (30 to 66 atoms): 45 to 680 s each on 16 vCPUs (AMD EPYC, Intel Xeon).", "r²SCAN+rVV10 single point of a slab in our DFT code, 3 runs (30 to 66 atoms): 26 to 498 s each on 16 vCPUs (AMD EPYC, Intel Xeon)."]}